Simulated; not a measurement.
{"formula": "BaNp4O12", "space_group": "C2/m", "property": "electric field gradients and quadrupole couplings", "method": {"name": "r²SCAN+U (U = 1 eV on Np)", "program": "dft", "known_error": "In our tests on 74 crystals, none a known magnet or with a U, 83 quadrupole couplings lay typically 10% from the measured ones, but small ones can be far off, and in four salts with nearly degenerate d orbitals Fe's Mössbauer splittings were mostly 1.6 to 3 times too large."}, "notes": ["The gradients are for atoms at rest. Vzz is the tensor's principal value of largest size. A coupling is the size of eQVzz/h, for the isotope's tabulated quadrupole moment Q (Stone, IAEA, INDC(NDS)-0833, 2021). A site's number counts its element's sites in the structure's order.", "Spin–orbit coupling is left out, which can move the gradients at and beside Np. In our tests it moved some heavy elements' by next to nothing, and Bi's in Bi₂Se₃ by over half.", "The gradients are those of the magnetic state, whose order, uneven filling of the orbitals or slight distortion can give a site a gradient or an asymmetry that the structure's symmetry forbids. Where it makes a site's atoms differ, the largest is given. An NQR line leaves out the hyperfine field of that order, which would split it.", "The remaining notes are on the crystal's structure and ground state.", "The ground state's moments on neptunium are the spins alone, without the orbital moments that spin–orbit coupling brings. The real moments on neptunium, and their order, may be quite different, or they may vanish.", "With spin–orbit coupling a gap in r²SCAN+U is usually too narrow, so it needn't be nearer the real one than the gap without.", "r²SCAN+U can choose the wrong magnetic order, or give one to a crystal that really has none.", "With a U, an order of the f orbitals can distort a crystal far more than it really does."], "caution": "Some of these results are doubtful; see the notes after them.", "values": {"sites": {"Ba": {"Vzz_1e21_V_per_m2": -4.72, "asymmetry": 0.68, "isotope": "137Ba", "quadrupole_coupling_size_MHz": 26.9, "highest_NQR_line_MHz": 14.5}, "Np1": {"Vzz_1e21_V_per_m2": null}, "Np2": {"Vzz_1e21_V_per_m2": null}, "O1": {"Vzz_1e21_V_per_m2": -3.72, "asymmetry": 0.95, "Vzz_axis": "at 89° to its shortest bond (to Np)", "isotope": "17O", "quadrupole_coupling_size_MHz": 2.3, "highest_NQR_line_MHz": 0.613}, "O2": {"Vzz_1e21_V_per_m2": 4.97, "asymmetry": 0.8, "Vzz_axis": "along b (towards a neighbouring Np)", "isotope": "17O", "quadrupole_coupling_size_MHz": 3.08, "highest_NQR_line_MHz": 0.84}, "O3": {"Vzz_1e21_V_per_m2": 4.84, "asymmetry": 0.29, "Vzz_axis": "towards a neighbouring Np", "isotope": "17O", "quadrupole_coupling_size_MHz": 3.0, "highest_NQR_line_MHz": 0.884}, "O4": {"Vzz_1e21_V_per_m2": 4.24, "asymmetry": 0.25, "Vzz_axis": "along c (towards a neighbouring Np)", "isotope": "17O", "quadrupole_coupling_size_MHz": 2.62, "highest_NQR_line_MHz": 0.777}}}, "structure": {"cell": {"a": 11.909, "b": 8.419, "c": 8.434, "beta": 134.17}, "sites": [["Ba", "2a", 0, 0, 0], ["Np", "4e", 0.25, 0.25, 0], ["Np", "4f", 0.25, 0.25, 0.5], ["O", "4i", 0.2215, 0, 0.4637], ["O", "4i", 0.24, 0, 0.0047], ["O", "8j", 0.0279, 0.2489, 0.7813], ["O", "8j", 0.2329, 0.2439, 0.2464]], "relaxed_in": "r²SCAN+U (U = 1 eV on Np)", "starting_structure": "a calculated one from the Alexandria database"}, "ground_state": {"method": "r²SCAN+U", "program": "dft", "energy_above_hull_meV_per_atom": 92, "magnetic_order": "antiferromagnetic"}, "notes_on_the_results": {"notes": ["In 10²¹ V/m², Vzz comes out as +36.3 (asymmetry 0.89) at Np1 and +43.5 (asymmetry 0.56) at Np2. That isn't given as a value, since the f shell may be partly filled, and this calculation can't be relied on for which of its orbitals are filled.", "By Löwdin's projections, O2's p orbital along the axis of Vzz holds 1.45 electrons, and the two across it 1.63 each on average; O3's p orbital along the axis of Vzz holds 1.44 electrons, and the two across it 1.61 each on average; O4's p orbital along the axis of Vzz holds 1.46 electrons, and the two across it 1.63 each on average. These counts move charge from anions to cations, so they compare only between sites with like neighbours, and to about 0.03 electron. In our tests an imbalance of under 0.2 electron followed the gradient poorly.", "Where the asymmetry is near 1, Vzz's sign and axis say little.", "The remaining notes are on the crystal's structure and ground state.", "The crystal's relaxation began in space group Im-3m with 17 atoms in the primitive cell, and didn't keep that symmetry.", "The electrons with a U may settle in several states, and this is the lowest that a search found in this cell."]}, "run_times": {"this_property": ["r²SCAN+U single point with electric field gradients (17 atoms, 5×5×5 k-mesh, spin-polarised): 2.1 min on 16 vCPUs (Intel Xeon).", "r²SCAN+U single point (17 atoms, 5×5×5 k-mesh, spin-polarised): 53 s on 16 vCPUs (AMD EPYC).", "Together these used 47 vCPU-minutes."]}}